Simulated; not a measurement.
{"material": "amorphous SiO₂/largely crystalline HfO₂ with an oxide layer of 75% La and 25% B", "family": "dipole layers between amorphous silica and largely crystalline hafnia", "design": {"dopant": "B", "codopant": "La", "share": 75}, "added_cations_1e14_per_cm2": {"B": 1.81, "La": 5.44}, "method": "Learned potentials made this structure. NEP89 quenched the two films, and PET-MAD relaxed them, and then, with every mass set to 25 u, melted the middle of the stack at 5000 K, held it at 3200 K for 4.5 ps, cooled it to 1400 K in 9 ps and then to 100 K, and relaxed it. r²SCAN at 500 eV (PAW, Γ point, dipole correction) then relaxed it for up to 12 steps, towards 0.12 eV/Å. Atoms tagged 0 stayed where the potentials put them, and those tagged 2 moved as one body. The undoped stacks' and crystalline oxides' values were calculated beforehand in the DFT code, with the same PAW files. A threshold shift is the vacuum step of a blank, which is the same stack with a layer of HfO₂, less this stack's.", "check_against_measurements": "This method missed its check: for six elements, differences between mean shifts were 0.32 V off, where 0.25 was allowed and predicting no change gives 0.44. That supports a large change's direction, and not its size. The other quantities are unchecked.", "limits": "There is no silicon channel, gate metal or fixed charge, and the layer was put at the interface by hand. The potentials have no explicit long-range electrostatics. PET-MAD's energies favour large dipoles more than r²SCAN's do, so it probably exaggerates differences between layers. The slab's free faces can set its gap. The melt's height is fixed by an assumed volume for each oxide, which the added thickness mostly repeats.", "note": "This is one small glass. Its step scatters from glass to glass by 0.6 to 1.2 V, depending on the layer, so only the mean of many is a prediction. A state's shares are as the DFT code divides it among the atoms, and another division would give other shares.", "zero_of_the_shifts": "The blank only adds HfO₂ to HfO₂, which should shift nothing, yet its vacuum step lies 0.26 ± 0.05 V from that of the stack with no layer, for an unknown cause. So the zero of these shifts is unsure by about that much, and those from the blank were mostly more negative than the measured ones.", "threshold_shift_of_all_cells_V": {"mean": -0.609, "standard_error": 0.068, "cells": 127, "mean_from_the_stack_with_no_layer": -0.345}, "r2SCAN": {"vacuum_step_hafnia_less_silica_eV": -1.151, "slab_gap_eV": 4.277, "highest_filled_state_shares": {"Si": 0.0, "O": 0.95, "Hf": 0.05, "B": 0.0, "La": 0.01}, "lowest_empty_state_shares": {"Si": 0.0, "O": 0.39, "Hf": 0.61, "B": 0.0, "La": 0.0}, "threshold_shift_V": -0.09, "largest_force_left_eV_per_angstrom": 0.102, "dopants": {"B": {"effective_coordination_number": 2.99, "oxygen_bond_angstrom": 1.377, "share_of_its_oxygens_on_Si": 0.0, "share_of_its_oxygens_on_Hf": 0.33}, "La": {"effective_coordination_number": 5.53, "oxygen_bond_angstrom": 2.454, "share_of_its_oxygens_on_Si": 0.5, "share_of_its_oxygens_on_Hf": 0.58}}, "Si_O_Si_bridges": 40, "oxygens_on_one_Si": 16, "O_O_bonds": 0}, "structure_from_the_learned_potentials": {"cell_angstrom": [10.5, 10.5, 29.0], "elements": "Si Si O O O O Si Si O Si Si Si O O Si O O O O O Si Si Si O Si Si O O Si Si O Si O O O O O Si Si O O O O O O O O O O O Si O Si O O O Si O O O Si O O O O O O O O Si Si O O O O O Hf Hf Hf O O O Hf O O O O O Hf O Hf O Hf O O O O Hf O O Hf O Hf Hf Hf O O Hf Hf O Hf O O O O O Hf O O O O O Hf Hf Hf O Hf O Hf O O O O O O Hf O O O O O Hf O Hf B O O O La O O O La O O La B O O La La O O La", "tags": "11101110100010000010101010011111000100001110011001001010010111100110010111211111121212222121212112221222111211222212111221212112221111222222112111111111111111111111", "positions_angstrom": [[3.892, 2.462, 14.124], [8.093, 1.121, 9.019], [1.784, 5.616, 9.325], [2.651, 1.291, 7.039], [2.831, 2.058, 12.953], [9.582, 7.717, 11.806], [3.695, 7.845, 12.083], [8.625, 1.405, 5.93], [7.72, 9.604, 12.232], [2.862, 2.906, 6.97], [1.826, 6.92, 8.323], [10.411, 3.842, 5.88], [2.359, 7.094, 12.655], [6.499, 3.457, 7.203], [7.624, 4.631, 7.247], [4.256, 3.054, 6.048], [7.015, 5.874, 6.424], [8.949, 10.359, 5.508], [4.734, 6.706, 11.593], [7.37, 8.236, 5.382], [0.464, 1.496, 10.133], [3.783, 0.12, 7.077], [2.014, 4.005, 9.493], [3.461, 9.398, 6.046], [8.042, 8.188, 11.548], [7.291, 8.768, 8.588], [8.755, 1.414, 7.573], [6.083, 5.149, 13.496], [2.345, 5.353, 17.653], [7.576, 4.005, 10.13], [0.587, 1.951, 11.697], [1.723, 2.988, 12.257], [2.096, 7.242, 5.177], [6.136, 8.044, 7.698], [7.091, 1.838, 5.444], [2.404, 0.736, 17.686], [9.135, 4.276, 6.793], [0.604, 6.722, 5.664], [6.324, 7.329, 6.234], [3.176, 3.6, 8.428], [5.022, 8.898, 15.805], [4.278, 8.728, 13.314], [7.32, 2.394, 9.712], [7.843, 4.937, 8.811], [9.776, 2.42, 5.298], [7.575, 8.079, 9.99], [1.604, 8.334, 9.077], [1.421, 3.504, 6.463], [3.222, 7.095, 7.5], [8.8, 4.019, 11.158], [3.409, 7.758, 6.021], [8.639, 8.682, 7.629], [6.018, 5.802, 12.044], [4.869, 7.239, 5.513], [3.261, 8.94, 10.945], [10.0, 7.893, 5.399], [8.78, 8.806, 5.98], [1.581, 0.307, 9.909], [7.026, 10.352, 8.836], [6.271, 4.668, 10.887], [3.829, 8.362, 14.862], [3.322, 1.743, 15.468], [0.809, 2.865, 9.274], [5.224, 0.85, 6.852], [3.758, 9.966, 8.538], [7.296, 6.842, 12.166], [2.464, 3.76, 11.02], [0.204, 5.249, 5.043], [0.657, 6.54, 7.281], [2.573, 9.544, 9.596], [5.748, 2.313, 6.331], [9.46, 0.893, 9.929], [8.592, 3.116, 14.175], [6.227, 2.544, 20.142], [7.929, 2.487, 23.951], [9.029, 6.53, 19.07], [3.961, 2.106, 17.307], [2.06, 0.717, 19.629], [6.434, 9.659, 16.884], [8.246, 5.081, 15.434], [5.119, 0.413, 17.778], [2.679, 5.991, 23.945], [0.04, 7.794, 19.722], [10.37, 2.49, 23.894], [0.08, 0.602, 18.71], [7.931, 5.985, 23.946], [2.672, 9.49, 23.949], [10.324, 7.742, 21.937], [9.075, 7.738, 23.524], [1.066, 4.515, 18.24], [6.488, 9.486, 22.424], [1.156, 2.513, 20.331], [9.076, 0.736, 23.526], [3.677, 4.332, 17.653], [7.601, 4.233, 22.134], [8.932, 9.084, 19.945], [2.639, 6.85, 18.26], [3.822, 0.738, 23.524], [5.074, 0.737, 21.939], [7.604, 0.734, 22.138], [0.035, 4.115, 19.847], [5.075, 7.736, 21.937], [3.822, 7.739, 23.521], [3.825, 4.239, 23.526], [9.066, 0.604, 19.851], [3.681, 9.858, 19.916], [0.835, 6.008, 20.37], [1.239, 5.991, 22.418], [7.303, 7.705, 19.471], [6.466, 9.513, 20.346], [6.489, 5.985, 22.423], [7.602, 7.738, 22.136], [5.074, 4.237, 21.941], [10.326, 0.738, 21.938], [1.237, 9.397, 20.333], [10.371, 5.99, 23.891], [2.18, 5.64, 14.231], [9.718, 0.198, 14.309], [3.828, 5.79, 20.243], [2.352, 7.742, 22.13], [2.354, 0.741, 22.132], [5.381, 7.812, 18.668], [6.488, 2.484, 22.424], [7.402, 2.837, 18.08], [1.236, 9.491, 22.419], [1.715, 5.579, 16.159], [5.318, 0.608, 19.796], [10.366, 9.491, 23.893], [1.239, 2.49, 22.421], [2.677, 2.49, 23.95], [6.495, 4.618, 18.208], [7.559, 0.737, 18.492], [6.526, 5.989, 20.367], [5.793, 2.7, 16.71], [5.113, 9.486, 23.891], [9.076, 4.235, 23.521], [5.119, 2.486, 23.898], [5.121, 5.99, 23.897], [7.924, 9.487, 23.957], [2.353, 4.24, 22.134], [3.758, 2.029, 19.431], [5.221, 4.53, 19.798], [10.325, 4.236, 21.936], [3.784, 7.689, 19.718], [8.874, 9.847, 14.955], [5.399, 2.034, 13.747], [1.098, 4.151, 13.197], [7.606, 10.303, 15.342], [9.64, 6.687, 16.62], [7.617, 8.213, 17.503], [9.404, 8.622, 15.256], [3.664, 4.088, 14.411], [5.558, 5.029, 15.71], [3.858, 6.72, 14.972], [8.965, 2.86, 19.506], [9.177, 5.231, 13.006], [8.518, 3.699, 15.405], [2.315, 8.938, 15.099], [0.327, 8.292, 17.776], [0.815, 10.177, 16.535], [0.514, 8.655, 13.241], [8.689, 3.044, 16.592], [0.292, 6.533, 14.224], [7.467, 1.233, 13.247]]}, "structure_after_r2SCAN": {"cell_angstrom": [10.5, 10.5, 29.0], "elements": "Si Si O O O O Si Si O Si Si Si O O Si O O O O O Si Si Si O Si Si O O Si Si O Si O O O O O Si Si O O O O O O O O O O O Si O Si O O O Si O O O Si O O O O O O O O Si Si O O O O O Hf Hf Hf O O O Hf O O O O O Hf O Hf O Hf O O O O Hf O O Hf O Hf Hf Hf O O Hf Hf O Hf O O O O O Hf O O O O O Hf Hf Hf O Hf O Hf O O O O O O Hf O O O O O Hf O Hf B O O O La O O O La O O La B O O La La O O La", "tags": "11101110100010000010101010011111000100001110011001001010010111100110010111211111121212222121212112221222111211222212111221212112221111222222112111111111111111111111", "positions_angstrom": [[3.891, 2.422, 14.123], [8.094, 1.119, 9.018], [1.798, 5.614, 9.329], [2.651, 1.291, 7.039], [2.788, 1.98, 13.002], [9.56, 7.634, 11.861], [3.67, 7.81, 12.061], [8.625, 1.405, 5.93], [7.78, 9.575, 12.279], [2.862, 2.906, 6.97], [1.826, 6.92, 8.323], [10.411, 3.842, 5.88], [2.331, 7.08, 12.652], [6.499, 3.457, 7.203], [7.624, 4.631, 7.247], [4.256, 3.054, 6.048], [7.015, 5.874, 6.424], [8.949, 10.359, 5.508], [4.678, 6.645, 11.564], [7.37, 8.236, 5.382], [0.465, 1.492, 10.115], [3.783, 0.12, 7.077], [2.021, 3.999, 9.506], [3.461, 9.398, 6.046], [8.047, 8.166, 11.561], [7.291, 8.768, 8.588], [8.755, 1.414, 7.573], [6.145, 5.083, 13.415], [2.607, 5.31, 17.559], [7.566, 3.995, 10.12], [0.58, 1.922, 11.683], [1.717, 2.939, 12.267], [2.096, 7.242, 5.177], [6.136, 8.044, 7.698], [7.091, 1.838, 5.444], [2.787, 0.599, 17.776], [9.135, 4.276, 6.793], [0.604, 6.722, 5.664], [6.324, 7.329, 6.234], [3.176, 3.6, 8.428], [5.039, 8.728, 15.812], [4.299, 8.67, 13.29], [7.326, 2.399, 9.678], [7.843, 4.937, 8.811], [9.776, 2.42, 5.298], [7.612, 8.097, 9.991], [1.597, 8.344, 9.052], [1.421, 3.504, 6.463], [3.222, 7.095, 7.5], [8.769, 4.031, 11.168], [3.409, 7.758, 6.021], [8.639, 8.682, 7.629], [5.996, 5.775, 11.98], [4.869, 7.239, 5.513], [3.259, 8.915, 10.928], [10.0, 7.893, 5.399], [8.78, 8.806, 5.98], [1.59, 0.311, 9.891], [7.026, 10.352, 8.836], [6.235, 4.661, 10.814], [3.861, 8.244, 14.822], [3.468, 1.745, 15.54], [0.807, 2.87, 9.269], [5.224, 0.85, 6.852], [3.758, 9.966, 8.538], [7.233, 6.852, 12.141], [2.467, 3.717, 11.033], [0.204, 5.249, 5.043], [0.657, 6.54, 7.281], [2.571, 9.543, 9.591], [5.748, 2.313, 6.331], [9.471, 0.873, 9.903], [8.542, 3.097, 14.314], [6.585, 2.611, 20.306], [8.34, 2.522, 24.069], [9.399, 6.528, 19.261], [4.29, 2.036, 17.33], [2.47, 0.711, 19.711], [6.414, 9.268, 17.034], [8.303, 5.119, 15.502], [5.511, 0.333, 17.837], [3.09, 6.027, 24.063], [0.395, 7.814, 19.842], [10.782, 2.525, 24.012], [0.446, 0.618, 18.838], [8.342, 6.021, 24.064], [3.083, 9.526, 24.067], [10.735, 7.778, 22.055], [9.486, 7.774, 23.642], [1.372, 4.558, 18.316], [6.9, 9.522, 22.542], [1.567, 2.546, 20.436], [9.487, 0.771, 23.644], [3.857, 4.232, 17.418], [8.013, 4.269, 22.252], [9.308, 9.131, 20.072], [3.078, 6.772, 18.156], [4.234, 0.773, 23.642], [5.486, 0.772, 22.057], [8.015, 0.77, 22.256], [0.437, 4.15, 19.963], [5.486, 7.771, 22.055], [4.234, 7.775, 23.639], [4.236, 4.274, 23.644], [9.456, 0.667, 20.025], [4.098, 9.884, 20.002], [1.292, 6.06, 20.473], [1.65, 6.027, 22.536], [7.699, 7.747, 19.588], [6.834, 9.505, 20.468], [6.9, 6.021, 22.541], [8.014, 7.773, 22.254], [5.486, 4.272, 22.059], [10.737, 0.773, 22.056], [1.671, 9.374, 20.425], [10.783, 6.026, 24.009], [2.179, 5.585, 14.199], [9.706, 0.166, 14.469], [4.246, 5.872, 20.274], [2.764, 7.778, 22.248], [2.765, 0.776, 22.25], [5.701, 7.96, 18.651], [6.899, 2.519, 22.542], [7.744, 2.857, 18.199], [1.647, 9.527, 22.537], [1.798, 5.575, 16.159], [5.76, 0.635, 19.878], [10.778, 9.527, 24.011], [1.65, 2.526, 22.539], [3.089, 2.526, 24.068], [6.767, 4.592, 18.319], [7.86, 0.854, 18.829], [6.916, 6.044, 20.474], [6.126, 2.649, 16.786], [5.525, 9.522, 24.01], [9.487, 4.271, 23.639], [5.531, 2.522, 24.016], [5.532, 6.026, 24.015], [8.335, 9.522, 24.075], [2.765, 4.275, 22.252], [4.162, 2.03, 19.436], [5.642, 4.558, 19.959], [10.736, 4.272, 22.054], [4.046, 7.708, 19.665], [8.972, 9.766, 15.187], [5.41, 2.036, 13.759], [1.076, 4.098, 13.2], [7.66, 10.045, 15.545], [9.886, 6.615, 16.752], [7.958, 8.086, 17.619], [9.652, 8.61, 15.482], [3.658, 4.048, 14.33], [5.656, 4.87, 15.6], [3.902, 6.611, 14.883], [9.356, 2.93, 19.596], [9.115, 5.216, 13.038], [8.624, 3.749, 15.506], [2.371, 8.85, 15.102], [0.679, 8.235, 17.898], [1.058, 10.149, 16.661], [0.463, 8.607, 13.338], [8.995, 3.171, 16.695], [0.291, 6.47, 14.257], [7.48, 1.103, 13.504]]}, "run_times": ["melt and quench of 2 cells with the learned potential PET-MAD, 64 runs (164 atoms): 2,073 to 5,187 s each on 4 vCPUs (AMD EPYC, Intel Xeon).", "r²SCAN relaxation, 127 runs (164 atoms): 141 to 1,256 s each on 16 vCPUs (AMD EPYC, Intel Xeon).", "HSE06 single point, 4 runs (164 atoms): 614 to 1,033 s each on 16 vCPUs (Intel Xeon)."]}